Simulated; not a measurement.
{"property": "hyperfine couplings of a paramagnetic defect, as ESR and ENDOR would see them", "host": "β-Ga₂O₃", "formula": "Ga2O3", "defect": "In on a site of Ga next to Mg on a site of Ga", "symbol": "In_Ga–Mg_Ga", "charge": 0, "spin_S": "1/2", "lies_on": "site 2 of Ga's 2 kinds (6 O at a mean 2.00 Å in the crystal) and site 2 of Ga's 2 kinds (6 O at a mean 2.00 Å in the crystal)", "method": "Every coupling is calculated by DFT, and not measured, in the plane-wave PAW program VASP 6.6.1 (a patched build), with the tensors as in Szász, Hornos, Marsman and Gali (Phys. Rev. B 88, 075202). Each is under its method's name: the screened hybrid HSE06; DD-PBE0, an unscreened hybrid with a share of 1/ε∞ = 0.265 of exact exchange (with ε∞ from r²SCAN in our DFT code); the meta-GGA r²SCAN; or the GGA PBEsol. With less exact exchange a trapped carrier tends to spread further. The cell has 170 sites, on r²SCAN's lattice from our DFT code, with the Γ point alone, a cutoff of 405 eV and the PAW files Ga_d_GW, In_d, Mg_pv and O. The starting structure and the spin came from an earlier search over sites, shapes and spins, in r²SCAN and HSE06 in our DFT code. HSE06 relaxed it at that spin, aiming at forces under 0.05 eV/Å. Each method was then made self-consistent at that one structure and spin, from HSE06's orbitals. The contact term includes VASP's perturbative term for the core's polarisation at O, which VASP finds with a GGA's potential in every method. It leaves out the frozen core's polarisation at Ga, In and Mg. The calculation is scalar-relativistic, with no spin–orbit coupling, and so has no g shift and no orbital term. It has no vibrations either. Nuclear spins, moments and abundances are from EasySpin's table, after Stone (IAEA INDC(NDS)-0658 and 0650).", "lab_check": "For nuclei other than transition-metal guests' own, the method passed its check against 73 measured couplings of 45 centres: HSE06's median error in a coupling's size was 7%, with 65 within 30%. DD-PBE0's was 7%, r²SCAN's 10% and PBEsol's 19%. HSE06's median error in 16 measured quadrupole couplings' sizes was 8%, and 58 of 71 centres had the point group of their source's model. Signs weren't checked, and many of the measured values were read from abstracts or from others' tables. Another 8 measured centres have no finished calculation.", "known_error": "In tests in HSE06 on a few centres, the largest coupling of the atom with the most spin changed by up to 7% in a cell twice as large (5 centres, in SiC, AlN, Si₃N₄ and HfO₂), by up to 3% with a higher cutoff and finer grids (9 centres), and by under 1% when relaxed further (10). In the first two of those tests, weaker couplings changed by up to 11% and 6%. All of those were at the Γ point. For five more centres in smaller cells of InGaZnO₄, In₂O₃ and ZnO, three of them at a mean-value point, the higher cutoff and finer grids changed none by over 4%. In narrower gaps the spin reaches further, and the errors are larger: for Se⁺ in Si, in PBEsol, 512 sites on a mesh changed the nearest Si's coupling by about 20%, and a weaker one by over a factor of two. Each PAW file was tested on a few small radicals or free ions, against all-electron X2C in PySCF in the same functional, with the coupling's operator by our own code. Each isotope below has VASP's error in a for the worst test with s-like spin, and for the worst with pure p or d spin, whose a comes from polarisation alone, where there was such a test. Those errors are percentages of the all-electron HSE06 value, and a positive one lies on the side away from zero. With p or d spin, much of r²SCAN's and PBEsol's difference from HSE06 in a is this error in the core's treatment, so b and the atoms' spins compare the functionals more fairly. The field gradients weren't tested in that way. Quadrupole couplings of B, Zn, Ga, Ge and In may be somewhat off. Searching 61 defects again, with three times the random moves, found a lower state at 7 of their 183 stable charges (4%).", "definitions": "Couplings are for H = S·A·I, with the state's whole spin S, and include the sign of the isotope's magnetic moment. The isotropic part a is the contact term. The axial part b is half of the dipolar principal value of largest size, so an axial tensor has a + 2b along its axis and a − b across it. At g = 2, 28.0 MHz splits a line by 1 mT. Vzz is the electric field gradient's principal value of largest size, and η is |Vxx − Vyy|/|Vzz|. In the methods other than HSE06, b and Vzz are from the principal values whose axes lie nearest to HSE06's. An atom's spin is the net spin, in electrons, of all the space that is nearer to it than to any other atom, so a vacancy's is shared among its neighbours. The parts by angular momentum are those within its PAW sphere, which misses much of a diffuse orbital and can take in some of a neighbour's. Places are in Å from the defect's middle. They and the axes are in the Cartesian frame of the primitive cell below. A small v is a vacancy.", "structure_in_HSE06": {"in_words": "One In lies on a 6-fold site of Ga, with 6 O at 2.08 to 2.20 Å. One Mg lies on a 6-fold site of Ga, with 6 O at 1.97 to 2.16 Å. Those two atoms are 3.07 Å apart.", "atoms_as_element_x_y_z_spin": ["In -0.89 -0.73 -1.02 0.00", "Mg 0.89 0.73 1.02 0.00", "O 2.80 0.81 1.47 0.03", "O 0.45 -0.81 2.26 0.00", "O -1.07 0.92 0.42 0.01", "O 1.12 -0.83 -0.31 0.00", "O -2.93 -0.73 -1.40 0.00", "O -0.48 0.94 -2.24 0.00", "O -0.49 -2.40 -2.23 0.00", "O 0.57 2.38 2.33 0.87", "O 1.02 2.40 -0.33 0.00", "O -1.04 -2.37 0.43 0.00"]}, "spin_on_all_atoms_by_element": {"HSE06": {"Ga": -0.01, "In": 0.0, "Mg": 0.0, "O": 1.02}, "DD-PBE0": {"Ga": -0.01, "In": 0.0, "Mg": 0.0, "O": 1.02}, "r²SCAN": {"Ga": -0.02, "In": 0.0, "Mg": -0.01, "O": 1.02}, "PBEsol": {"Ga": -0.01, "In": 0.0, "Mg": 0.0, "O": 1.02}}, "isotopes": {"¹¹⁵In": {"I": "9/2", "γ/2π_MHz/T": 9.386, "Q_barn": 0.77, "natural_abundance_percent": 95.71, "tests_on_radicals": {"with s-like spin": {"all_electron_a_in_HSE06_MHz": 3007, "VASP's_error_percent": {"HSE06": -3, "r²SCAN": 0, "PBEsol": 1}}, "with pure p spin": {"all_electron_a_in_HSE06_MHz": -489, "VASP's_error_percent": {"HSE06": -3, "r²SCAN": 2, "PBEsol": -2}}, "VASP's_error_in_b_in_HSE06_percent": 0}}, "²⁵Mg": {"I": "5/2", "γ/2π_MHz/T": -2.608, "Q_barn": 0.199, "natural_abundance_percent": 10.0, "tests_on_radicals": {"with s-like spin": {"all_electron_a_in_HSE06_MHz": -177, "VASP's_error_percent": {"HSE06": 0, "r²SCAN": -6, "PBEsol": 0}}, "VASP's_error_in_b_in_HSE06_percent": 1}}, "¹⁷O": {"I": "5/2", "γ/2π_MHz/T": -5.774, "Q_barn": -0.0256, "natural_abundance_percent": 0.038, "tests_on_radicals": {"with s-like spin": {"all_electron_a_in_HSE06_MHz": -275, "VASP's_error_percent": {"HSE06": 3, "r²SCAN": 15, "PBEsol": 6}}, "with pure p spin": {"all_electron_a_in_HSE06_MHz": -58.8, "VASP's_error_percent": {"HSE06": 5, "r²SCAN": 69, "PBEsol": 19}}, "VASP's_error_in_b_in_HSE06_percent": 2}}, "⁶⁹Ga": {"I": "3/2", "γ/2π_MHz/T": 10.248, "Q_barn": 0.171, "natural_abundance_percent": 60.108, "tests_on_radicals": {"with s-like spin": {"all_electron_a_in_HSE06_MHz": 1783, "VASP's_error_percent": {"HSE06": -1, "r²SCAN": -3, "PBEsol": 0}}, "with pure p spin": {"all_electron_a_in_HSE06_MHz": -310, "VASP's_error_percent": {"HSE06": 22, "r²SCAN": 31, "PBEsol": 5}}, "VASP's_error_in_b_in_HSE06_percent": -2}}}, "about_the_shells": "No symmetry was imposed on the runs. The approximate point group has those of the crystal's operations that keep the nearby atoms within 0.07 Å (0.2 Å in a flexible network, if its bonds match), and the main spins and their couplings within 15%, in HSE06 or on a mesh if one was run. Spins and tensors are averaged over it, since the supercell and its k-point often have less symmetry than the defect. Where they split like nuclei by more than that, the group found is too low. A shell is the nuclei of one element that lie about as far from the defect's middle and whose principal values match within about 5% of the largest, by symmetry or by chance. Its values are their mean, and its place, neighbours and axis are those of one of them. Only the defect's own atoms, those with the most spin and the most strongly coupled are given, and none that lies nearly as close to the defect's image in the next cell. The values are for one frozen structure, whose spin can be gathered on fewer atoms than ESR finds. A real centre that hops or tunnels between like distortions shows their average, and one on another of the host's sites may differ.", "approximate_point_group": "C1", "shells": [{"nucleus": "¹¹⁵In", "count": 1, "role": "the defect's own", "place_Å": "-0.89 -0.73 -1.02", "from_the_nearest_atom_with_the_most_spin_Å": 4.8, "neighbours": "6 O at 2.08 to 2.20 Å", "spin_on_each_atom": {"HSE06": 0.0, "DD-PBE0": 0.0, "r²SCAN": 0.0, "PBEsol": 0.001}, "isotropic_a_MHz": {"HSE06": -6.45, "DD-PBE0": -5.92, "r²SCAN": -13.0, "PBEsol": -13.0}, "axial_b_MHz": {"HSE06": 0.4, "DD-PBE0": 0.39, "r²SCAN": 0.56, "PBEsol": 0.68}, "principal_values_in_HSE06_MHz": [-6.91, -6.8, -5.66], "axis_of_b_in_HSE06": "-0.07 0.63 0.77", "quadrupole_coupling_eQVzz/h_MHz": {"HSE06": 130, "DD-PBE0": 130, "r²SCAN": 124, "PBEsol": 124}, "η_in_HSE06": 0.14}, {"nucleus": "²⁵Mg", "count": 1, "role": "the defect's own", "place_Å": "0.89 0.73 1.02", "from_the_nearest_atom_with_the_most_spin_Å": 2.13, "neighbours": "6 O at 1.97 to 2.16 Å", "spin_on_each_atom": {"HSE06": -0.004, "DD-PBE0": -0.004, "r²SCAN": -0.005, "PBEsol": -0.004}, "spin_in_its_sphere_in_HSE06": {"s": -0.001, "p": -0.001}, "isotropic_a_MHz": {"HSE06": 1.98, "DD-PBE0": 1.95, "r²SCAN": 2.01, "PBEsol": 1.88}, "axial_b_MHz": {"HSE06": -0.28, "DD-PBE0": -0.28, "r²SCAN": -0.18, "PBEsol": -0.13}, "principal_values_in_HSE06_MHz": [2.26, 2.25, 1.42], "axis_of_b_in_HSE06": "-0.16 0.80 0.58", "quadrupole_coupling_eQVzz/h_MHz": {"HSE06": 6.86, "DD-PBE0": 6.88, "r²SCAN": 6.04, "PBEsol": 5.03}, "η_in_HSE06": 0.84}, {"nucleus": "¹⁷O", "count": 1, "role": "the one with the most spin in HSE06", "place_Å": "0.57 2.38 2.33", "neighbours": "2 Ga at 1.91 to 2.09 Å and 1 Mg at 2.13 Å", "spin_on_each_atom": {"HSE06": 0.873, "DD-PBE0": 0.885, "r²SCAN": 0.722, "PBEsol": 0.522}, "spin_in_its_sphere_in_HSE06": {"s": 0.013, "p": 0.694}, "isotropic_a_MHz": {"HSE06": -52.4, "DD-PBE0": -53.7, "r²SCAN": -89.1, "PBEsol": -21.4}, "core's_part_of_a_in_HSE06_MHz": 110, "axial_b_MHz": {"HSE06": -129, "DD-PBE0": -131, "r²SCAN": -108, "PBEsol": -76.0}, "principal_values_in_HSE06_MHz": [-310, 77.8, 75.4], "axis_of_b_in_HSE06": "1.00 0.01 -0.07", "quadrupole_coupling_eQVzz/h_MHz": {"HSE06": -14.0, "DD-PBE0": -14.3, "r²SCAN": -10.9, "PBEsol": -6.21}, "η_in_HSE06": 0.42}, {"nucleus": "⁶⁹Ga", "count": 1, "place_Å": "1.02 2.31 4.19", "from_the_nearest_atom_with_the_most_spin_Å": 1.91, "neighbours": "4 O at 1.81 to 1.91 Å", "spin_on_each_atom": {"HSE06": -0.005, "DD-PBE0": -0.005, "r²SCAN": -0.006, "PBEsol": -0.003}, "spin_in_its_sphere_in_HSE06": {"s": -0.005, "p": -0.01, "d": 0.006}, "isotropic_a_MHz": {"HSE06": -77.6, "DD-PBE0": -77.1, "r²SCAN": -77.1, "PBEsol": -57.3}, "axial_b_MHz": {"HSE06": 2.22, "DD-PBE0": 2.25, "r²SCAN": 1.96, "PBEsol": 1.93}, "principal_values_in_HSE06_MHz": [-81.4, -78.3, -73.2], "axis_of_b_in_HSE06": "-0.58 0.00 0.82", "quadrupole_coupling_eQVzz/h_MHz": {"HSE06": 33.5, "DD-PBE0": 33.9, "r²SCAN": 28.9, "PBEsol": 24.8}, "η_in_HSE06": 0.25}, {"nucleus": "⁶⁹Ga", "count": 1, "place_Å": "0.88 3.92 0.95", "from_the_nearest_atom_with_the_most_spin_Å": 2.09, "neighbours": "6 O at 1.93 to 2.09 Å", "spin_on_each_atom": {"HSE06": -0.006, "DD-PBE0": -0.006, "r²SCAN": -0.006, "PBEsol": -0.004}, "spin_in_its_sphere_in_HSE06": {"s": -0.003, "p": -0.005}, "isotropic_a_MHz": {"HSE06": -41.2, "DD-PBE0": -40.7, "r²SCAN": -42.1, "PBEsol": -39.0}, "axial_b_MHz": {"HSE06": 0.32, "DD-PBE0": 0.32, "r²SCAN": 0.52, "PBEsol": 0.34}, "principal_values_in_HSE06_MHz": [-41.8, -41.3, -40.5], "axis_of_b_in_HSE06": "0.15 0.90 0.41", "quadrupole_coupling_eQVzz/h_MHz": {"HSE06": 20.1, "DD-PBE0": 20.4, "r²SCAN": 17.2, "PBEsol": 14.2}, "η_in_HSE06": 0.29}, {"nucleus": "¹⁷O", "count": 1, "place_Å": "2.75 3.81 1.44", "from_the_nearest_atom_with_the_most_spin_Å": 2.75, "neighbours": "3 Ga at 1.85 to 1.93 Å", "spin_on_each_atom": {"HSE06": 0.031, "DD-PBE0": 0.03, "r²SCAN": 0.046, "PBEsol": 0.056}, "spin_in_its_sphere_in_HSE06": {"s": 0.001, "p": 0.029}, "isotropic_a_MHz": {"HSE06": -5.37, "DD-PBE0": -5.57, "r²SCAN": -6.72, "PBEsol": -3.72}, "core's_part_of_a_in_HSE06_MHz": 4.73, "axial_b_MHz": {"HSE06": -6.01, "DD-PBE0": -5.73, "r²SCAN": -8.2, "PBEsol": -9.07}, "principal_values_in_HSE06_MHz": [-17.4, 0.72, 0.56], "axis_of_b_in_HSE06": "0.71 0.42 -0.56", "quadrupole_coupling_eQVzz/h_MHz": {"HSE06": 6.58, "DD-PBE0": 6.59, "r²SCAN": 6.14, "PBEsol": 5.91}, "η_in_HSE06": 0.13}, {"nucleus": "¹⁷O", "count": 1, "place_Å": "2.80 0.81 1.47", "from_the_nearest_atom_with_the_most_spin_Å": 2.87, "neighbours": "2 Ga at 1.80 to 1.82 Å and 1 Mg at 1.97 Å", "spin_on_each_atom": {"HSE06": 0.028, "DD-PBE0": 0.025, "r²SCAN": 0.061, "PBEsol": 0.092}, "spin_in_its_sphere_in_HSE06": {"s": 0.001, "p": 0.025}, "isotropic_a_MHz": {"HSE06": -4.96, "DD-PBE0": -5.01, "r²SCAN": -9.1, "PBEsol": -5.9}, "core's_part_of_a_in_HSE06_MHz": 4.07, "axial_b_MHz": {"HSE06": -5.15, "DD-PBE0": -4.78, "r²SCAN": -10.2, "PBEsol": -14.4}, "principal_values_in_HSE06_MHz": [-15.3, 0.27, 0.11], "axis_of_b_in_HSE06": "0.69 -0.42 -0.60", "quadrupole_coupling_eQVzz/h_MHz": {"HSE06": 5.47, "DD-PBE0": 5.49, "r²SCAN": 4.76, "PBEsol": 4.14}, "η_in_HSE06": 0.62}, {"nucleus": "¹⁷O", "count": 1, "place_Å": "-1.89 3.81 3.45", "from_the_nearest_atom_with_the_most_spin_Å": 3.05, "neighbours": "3 Ga at 1.84 to 1.96 Å", "spin_on_each_atom": {"HSE06": 0.019, "DD-PBE0": 0.018, "r²SCAN": 0.036, "PBEsol": 0.045}, "spin_in_its_sphere_in_HSE06": {"s": 0.001, "p": 0.018}, "isotropic_a_MHz": {"HSE06": -3.72, "DD-PBE0": -3.68, "r²SCAN": -6.19, "PBEsol": -3.88}, "core's_part_of_a_in_HSE06_MHz": 2.95, "axial_b_MHz": {"HSE06": -3.78, "DD-PBE0": -3.53, "r²SCAN": -6.26, "PBEsol": -7.12}, "principal_values_in_HSE06_MHz": [-11.3, 0.12, 0.01], "axis_of_b_in_HSE06": "0.88 -0.37 -0.30", "quadrupole_coupling_eQVzz/h_MHz": {"HSE06": 4.75, "DD-PBE0": 4.76, "r²SCAN": 4.31, "PBEsol": 4.26}, "η_in_HSE06": 0.46}], "agreement_between_methods": {"about": "Each is against HSE06. The overlap is 1 − Σ|s − s′|/Σ(|s| + |s′|) over all atoms, and is 1 where their spins are the same. The counts and the mean are over the shells above that have a principal value of 5 MHz or more in HSE06, and the mean is of the changes' sizes, in the principal value whose axis lies nearest to that of HSE06's largest. DD-PBE0 has nearly HSE06's share of exact exchange in this host, so their agreement is little test.", "DD-PBE0": {"overlap_of_the_atoms'_spins": 0.99, "shells_with_the_same_sign_of_a": "7 of 7", "same_strongest_shell": true, "mean_change_in_the_largest_principal_value_percent": 3}, "r²SCAN": {"overlap_of_the_atoms'_spins": 0.85, "shells_with_the_same_sign_of_a": "7 of 7", "same_strongest_shell": true, "mean_change_in_the_largest_principal_value_percent": 42}, "PBEsol": {"overlap_of_the_atoms'_spins": 0.66, "shells_with_the_same_sign_of_a": "7 of 7", "same_strongest_shell": true, "mean_change_in_the_largest_principal_value_percent": 56}}, "host_crystal": {"space_group": "C2/m", "primitive_cell_Å": ["0.0000 3.0398 0.0000", "-1.3888 0.0000 5.6410", "6.1283 -1.5199 0.0022"], "supercell_matrix": [[-2, -2, -1], [-4, 1, 0], [1, -1, -2]], "nearest_image_Å": 12.6}, "run_times": ["a rough start in PBEsol or PBEsol+U, an HSE06 relaxation, and the couplings in HSE06 and then in the three other methods, in VASP (170 atoms): 6,069 s on 32 vCPUs (AMD EPYC)."]}